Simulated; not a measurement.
{"formula": "ZnZrN2", "space_group": "P3m1", "property": "spin–orbit splittings at the band edges", "method": {"name": "r²SCAN with spin–orbit coupling", "program": "dft", "known_error": "In our tests on 11 semiconductors with no atom heavier than tellurium, r²SCAN's split-off energies were typically 5% under the measured ones (in Carrier and Wei, arXiv:cond-mat/0403409), while its gaps are usually too narrow, and its spin splittings have had only one test against measurement (Sakano et al., arXiv:1205.3005)."}, "notes": ["The bands, and so the gap, were made self-consistent with spin–orbit coupling, with no atom moved.", "Coordinates of k are in the reciprocal axes of the conventional cell.", "The remaining notes are on the crystal's structure and ground state.", "The gap in r²SCAN is typically 20 to 30% too narrow, by our tests."], "structure": {"cell": {"a": 3.279, "c": 5.275}, "sites": [["Zn", "1a", 0, 0, 0], ["Zr", "1b", "1/3", "2/3", 0.448], ["N", "1a", 0, 0, 0.6332], ["N", "1c", "2/3", "1/3", 0.1899]], "relaxed_in": "r²SCAN", "starting_structure": "a calculated one from the Materials Project"}, "values": {"r²SCAN_gap_without_the_coupling_eV": 2.48, "r²SCAN_gap_with_the_coupling_eV": 2.47, "valence_top_at": "near k = (0, 0, 0.01)", "conduction_bottom_at": "near k = (0, 0.49, 0.42)", "valence_spin_splitting_meV": 0, "valence_spin_splitting_coefficient_α_eV_Å": "under 0.05", "conduction_spin_splitting_meV": 1}, "ground_state": {"method": "r²SCAN", "program": "dft", "energy_above_hull_meV_per_atom": 0, "magnetic_order": "none"}, "notes_on_the_results": {"notes": ["Without the coupling, neither edge is a threefold level that lies clear of the other bands, so no split-off energy is given.", "Spins at the valence edge: the band's two branches lie within 1 meV of each other. Near Γ they have no splitting that is linear in k, or one with a coefficient under 0.05 eV Å.", "Spins at the conduction edge: the band's two branches lie 1.5 meV apart. The edge lies 0.102 Å⁻¹ from L, where time reversal makes them meet, and under 1 meV lower than the band there. Near L they part by 2αk, with α of 0.08 eV Å along [0 1 0] and next to nothing across it. But the edge lies in a direction in which they part far less, so it has been moved by something else, and no Rashba coefficient describes it."]}, "run_times": {"this_property": ["r²SCAN+SOC single point with band energies (4 atoms, 240 k-points, with a search for the band edges): 34 s on 4 vCPUs (AMD EPYC)."]}}